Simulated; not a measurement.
{"formula": "Sr3MgCoO6", "space_group": "C2/c", "property": "effective masses", "method": {"name": "r²SCAN+U without spin–orbit coupling or phonons, as the bare bands' conductivity masses, averaged over each edge's carriers at 300 K", "program": "The DFT code and BoltzTraP2 26.3.1"}, "notes": ["A carrier's mass is the harmonic mean over directions.", "The distance to the next band is the least at one k-point, among the states within 0.1 eV of the edge.", "A density-of-states mass is that of one band with both spins which would hold as many carriers.", "The moments are held in their order, which a real crystal may have lost at 300 K. Another order, even of nearly the same energy, can halve or double a heavy mass.", "These masses can depend strongly on the U, and with the same U two codes differed by a quarter in one of our tests. Real carriers in such a crystal may hop as small polarons, which are left out.", "Coordinates of k are in the reciprocal axes of the conventional cell.", "The remaining notes are on the crystal's structure and ground state.", "The crystal's structure is within 0.1 Å of space group R-3c.", "In our tests on oxides, the gap in r²SCAN with a U missed measured ones by 0.5 eV on average, and was about as often too wide as too narrow.", "r²SCAN+U can choose the wrong magnetic order, or give one to a crystal that really has none.", "With a U, an order of the d orbitals can distort a crystal far more than it really does."], "caution": "Some of these results are doubtful; see the notes after them.", "structure": {"cell": {"a": 9.005, "b": 9.539, "c": 6.595, "beta": 94.61}, "sites": [["Sr", "4e", 0, 0.1153, 0.25], ["Sr", "8f", 0.1832, 0.4325, 0.3844], ["Mg", "4e", 0, 0.7488, 0.25], ["Co", "4c", 0.25, 0.25, 0], ["O", "8f", 0.0681, 0.3442, 0.038], ["O", "8f", 0.13, 0.0935, 0.9116], ["O", "8f", 0.223, 0.3138, 0.722]], "relaxed_in": "r²SCAN+U (U = 2.3 eV on Co)", "starting_structure": "a guess, made by putting other elements into another crystal's structure, and relaxing or resizing it with learned potentials"}, "values": {"electron_mass_mₑ": 6.9, "electron_masses_by_direction_mₑ": {"at 3° from a": 3.8, "at 3° from the normal to the ab plane": 8.2, "along b": 20}, "electron_density_of_states_mass_mₑ": 7.2, "effective_density_of_conduction_states_at_300_K_per_cm3": 4.8e+20, "conduction_bottom_at": "near k = (0.35, 0, −0.48)", "distance_to_the_next_conduction_band_of_its_spin_eV": 0.0, "distance_to_the_conduction_bottom_of_the_other_spin_eV": 0.27, "hole_mass_mₑ": 5.0, "hole_masses_by_direction_mₑ": {"along b": 3.4, "at 20° from a": 5.0, "at 20° from the normal to the ab plane": 9.2}, "hole_density_of_states_mass_mₑ": 3.6, "effective_density_of_valence_states_at_300_K_per_cm3": 1.7e+20, "valence_top_at": "zone-boundary point k = (0, 1, 0)", "distance_to_the_next_valence_band_of_its_spin_eV": 0.0, "distance_to_the_valence_top_of_the_other_spin_eV": 0.13}, "ground_state": {"method": "r²SCAN+U", "program": "dft", "energy_above_hull_meV_per_atom": 0, "magnetic_order": "ferromagnetic", "kind_of_order_is_decided_in_this_method": false}, "notes_on_the_results": {"notes": ["HSE06 puts the valence top at Γ, so the holes' masses may differ from these.", "The remaining notes are on the crystal's structure and ground state.", "The crystal's relaxation began in space group R-3c with 22 atoms in the primitive cell, and didn't keep that symmetry.", "The magnetic order is undecided, since the lowest states are too close to rank with confidence.", "The gap depends on the order: in r²SCAN+U and on the same k-points, another state, with opposed spins and no net moment, has a gap that is 0.15 eV wider."], "on_the_method": {"known_error": "We have no test on magnets or on bands as narrow as its electrons' and holes', whose masses depend strongly on the functional and the U, and whose real carriers often hop as small polarons."}}, "run_times": {"this_property": ["r²SCAN+U single point with band energies, 6 runs (22 atoms, 128 k-points, spin-polarised): from 24 s (bands at 1 k-point) to 67 s (bands at 320 k-points) on 16 vCPUs (AMD EPYC), summing to 4.7 min.", "BoltzTraP2, band interpolation and Boltzmann transport (22 atoms, 24 bands, 443 irreducible k-points): 10 s on 4 vCPUs (AMD EPYC).", "Together these used 75 vCPU-minutes."]}}